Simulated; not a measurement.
{"material": "YPt₂ on 6H-SiC(000-1)", "family": "contacts to silicon carbide", "design": {"semiconductor": "6H-SiC", "face": "(000-1)", "contact": "YPt2"}, "name": "YPt₂ on 6H-SiC(000-1)", "semiconductor": "6H-SiC", "semiconductor_face": "(000-1)", "contact": "YPt2", "contact_structure": "relaxed from COD 2310882", "contact_space_group": "Fd-3m", "spin": "none, so any magnetic order is left out", "terminating_element": null, "segregated_element": null, "method": "Periodic cells of alternating semiconductor and contact, each with two interfaces and its own orientation of the contact, which takes the strain. The learned potential PET-MAD chose each cell's endings and arrangement. Our DFT code then relaxed all but the semiconductor's middle in r²SCAN (PAW, 480 eV). A barrier joins r²SCAN's Fermi level to the bulk's HSE06 band edges through the electrostatic potential in that middle, with spin–orbit coupling in the valence edge. It is the named face's, and the interface energy is the mean of that face's and the opposite one's. The interface energy is against the bulk semiconductor and the strained contact, whose strain energy is the learned potential's, at the chemical potentials given, which are in the middle of any range that is left free, and against the pure element for any added atoms. That with no reservoir has each cell at the potentials that favour it least, of those that the two crystals allow. A relaxation has settled once its forces are under 0.12 eV/Å and the next step promises under 0.03 eV, or once they are under 0.35 eV/Å and two steps have gained under 0.03 eV.", "check_against_measurements": {"summary": "This method failed its comparison with measurements on such contacts. Against 8 published barriers of cleanly laid or reacted contacts on bare 6H-SiC, it was 0.39 eV off (root mean square), and 0.18 eV too high on average. Seven more, on oxygen-covered 3C-SiC, were 0.71 eV too low. Over all 15, the difference between two contacts was 0.51 eV off, which is worse than the 0.41 eV of predicting none, and had the right sign in only 12 of 23 pairs that differ by 0.2 eV or more. Most compounds, and interface energies, are unchecked. The calculated gaps are 0.11 to 0.14 eV under the measured ones in Hara's thesis (Kyoto University). So these values are this method's, and aren't known to be a real contact's.", "properties": {}}, "notes": ["with one cell, the barrier is that of the arrangement found, and another search could give a different one", "on this polar face the barrier is rough, as the potential's slope in the semiconductor's middle is followed in a straight line to the face", "every interface is clean and at 0 K; the search lets the outer 3 to 4 Å of each crystal mix, which for a reactive metal can take up most or all of the contact, as that may be only 11 Å thick", "the search is short and can miss the lowest arrangement, and the barriers have no image lowering or band bending", "the k-mesh is shifted to leave out the zone's centre, so states at a band's very edge aren't sampled; a negative barrier means that the Fermi level lies in the band, and its size is rough", "VASP supplied the band edges' small steps from the k-mesh to the true extrema, and the spin–orbit shift", "the search could add or remove outer atoms, so the element that meets the contact needn't be the one that usually ends this face"], "electron_barrier_eV": 0.96, "hole_barrier_eV": 1.95, "hse06_band_gap_eV": 2.91, "interface_energy_J_per_m2": 1.01, "interface_energy_with_no_reservoir_J_per_m2": 2.06, "values_are": "means over the cells", "cells_without_a_result": 0, "barrier_standard_error_eV": 0.27, "barrier_standard_error_is": "from the 0.27 eV by which such a contact's cells usually scatter", "chemical_potentials_against_the_elements_eV": {"Si": -0.36, "C": -0.36, "Y": -1.78, "Pt": -0.89}, "cells": [{"contact_face": "(111)", "contact_strains_percent": [-1.4, -1.4], "area_angstrom2": 24.6, "formula": "C24Pt14Si28Y6", "electron_barrier_eV": 0.96, "hole_barrier_eV": 1.95, "interface_energy_J_per_m2": 1.01, "rough_electron_barrier_at_the_opposite_face_eV": 1.44, "k_mesh": [6, 6, 1], "largest_force_eV_per_angstrom": 0.062, "relaxation_settled": true, "thickest_mixed_layer_angstrom": 0.0, "contact_atoms": 20, "contact_atoms_over_3.6_angstrom_from_the_semiconductors": 12, "structure_from_the_learned_potential": {"lattice_angstrom": [[4.615, 2.664, 0.0], [-4.615, 2.664, 0.0], [1.983, -0.713, 37.355]], "species": ["Y", "Pt", "Y", "Pt", "Si", "Pt", "Si", "Si", "Si", "C", "C", "C", "Si", "Si", "Si", "C", "C", "C", "Si", "Si", "Si", "C", "C", "C", "Si", "Si", "Si", "C", "C", "C", "Si", "Si", "Si", "C", "C", "C", "Si", "Si", "Si", "C", "C", "C", "Si", "Si", "Si", "C", "C", "C", "Si", "Si", "Si", "C", "C", "C", "Si", "Si", "Si", "Pt", "Pt", "Pt", "Y", "Pt", "Y", "Pt", "Pt", "Pt", "Y", "Pt", "Y", "Pt", "Pt", "Pt"], "cartesian_positions_angstrom": [[-1.881, 2.557, -15.54], [1.02, 2.445, -14.843], [4.351, 2.598, -14.159], [1.912, 4.007, -12.751], [-0.193, 2.597, -12.692], [-2.177, 4.002, -12.671], [1.553, 4.433, -10.427], [-1.546, 4.425, -10.409], [0.002, 1.802, -10.395], [3.091, 3.547, -9.771], [-3.09, 3.548, -9.765], [0.003, 3.573, -9.751], [3.081, 3.552, -7.873], [0.001, 3.559, -7.869], [-3.08, 3.552, -7.869], [-1.538, 2.666, -7.253], [1.539, 2.667, -7.252], [-0.0, 5.332, -7.243], [-1.538, 2.663, -5.353], [0.0, -0.0, -5.349], [1.54, 2.664, -5.353], [1.539, 0.887, -4.72], [-1.538, 0.888, -4.72], [0.0, 3.55, -4.721], [1.538, 0.888, -2.831], [-1.538, 0.888, -2.831], [0.0, 3.553, -2.831], [0.0, 1.776, -2.204], [1.538, 4.441, -2.204], [-1.538, 4.441, -2.204], [0.0, 1.776, -0.317], [1.538, 4.441, -0.317], [-1.538, 4.441, -0.317], [-1.538, 2.664, 0.307], [0.0, 0.0, 0.307], [1.538, 2.664, 0.307], [-1.538, 2.664, 2.2], [0.0, 0.0, 2.2], [1.538, 2.664, 2.2], [0.0, 1.776, 2.831], [1.538, 4.441, 2.831], [-1.538, 4.441, 2.831], [-0.001, 1.774, 4.711], [1.537, 4.439, 4.717], [-1.539, 4.439, 4.712], [1.537, 0.891, 5.348], [-1.536, 0.884, 5.348], [-0.004, 3.547, 5.348], [-1.533, 0.884, 7.23], [-0.005, 3.546, 7.229], [1.537, 0.891, 7.229], [-1.544, 2.663, 7.859], [0.002, 5.321, 7.861], [1.541, 2.666, 7.861], [-1.88, 2.489, 9.708], [0.322, 5.114, 9.709], [1.563, 3.043, 9.709], [-0.373, 3.322, 11.251], [1.531, 1.321, 11.254], [-1.156, 0.667, 11.254], [-3.072, 1.772, 13.078], [-0.002, 1.77, 13.549], [-1.529, 4.438, 14.16], [0.83, 3.086, 15.786], [-3.882, 3.091, 15.807], [-1.524, 1.842, 15.816], [-1.515, 4.458, 17.462], [-3.089, 1.763, 18.032], [0.033, 1.797, 18.553], [-2.223, 3.174, 20.16], [2.389, 3.176, 20.278], [0.086, 4.509, 20.348]]}, "structure_relaxed_in_r2scan": {"lattice_angstrom": [[4.615, 2.664, 0.0], [-4.615, 2.664, 0.0], [2.01, -0.664, 37.347]], "species": ["Y", "Pt", "Y", "Pt", "Si", "Pt", "Si", "Si", "Si", "C", "C", "C", "Si", "Si", "Si", "C", "C", "C", "Si", "Si", "Si", "C", "C", "C", "Si", "Si", "Si", "C", "C", "C", "Si", "Si", "Si", "C", "C", "C", "Si", "Si", "Si", "C", "C", "C", "Si", "Si", "Si", "C", "C", "C", "Si", "Si", "Si", "C", "C", "C", "Si", "Si", "Si", "Pt", "Pt", "Pt", "Y", "Pt", "Y", "Pt", "Pt", "Pt", "Y", "Pt", "Y", "Pt", "Pt", "Pt"], "cartesian_positions_angstrom": [[-1.891, 2.47, -15.513], [1.01, 2.364, -14.814], [4.332, 2.504, -14.186], [1.914, 3.974, -12.764], [-0.203, 2.516, -12.669], [-2.173, 3.949, -12.649], [1.551, 4.451, -10.434], [-1.534, 4.447, -10.406], [0.004, 1.815, -10.381], [3.09, 3.566, -9.771], [-3.083, 3.565, -9.765], [0.008, 3.588, -9.745], [3.082, 3.566, -7.877], [0.004, 3.575, -7.87], [-3.079, 3.566, -7.873], [-1.538, 2.678, -7.249], [1.541, 2.678, -7.247], [0.001, 5.346, -7.235], [-1.538, 2.672, -5.355], [0.0, 0.009, -5.349], [1.54, 2.672, -5.354], [1.54, 0.896, -4.716], [-1.538, 0.896, -4.716], [0.0, 3.559, -4.717], [1.538, 0.888, -2.831], [-1.538, 0.888, -2.831], [0.0, 3.553, -2.831], [0.0, 1.776, -2.204], [1.538, 4.441, -2.204], [-1.538, 4.441, -2.204], [0.0, 1.776, -0.317], [1.538, 4.441, -0.317], [-1.538, 4.441, -0.317], [-1.538, 2.664, 0.307], [0.0, 0.0, 0.307], [1.538, 2.664, 0.307], [-1.538, 2.664, 2.2], [0.0, 0.0, 2.2], [1.538, 2.664, 2.2], [0.0, 1.776, 2.831], [1.538, 4.441, 2.831], [-1.538, 4.441, 2.831], [0.001, 1.775, 4.716], [1.539, 4.439, 4.721], [-1.538, 4.439, 4.717], [1.538, 0.89, 5.346], [-1.534, 0.885, 5.345], [-0.003, 3.548, 5.346], [-1.533, 0.883, 7.233], [-0.003, 3.546, 7.233], [1.538, 0.888, 7.234], [-1.545, 2.66, 7.86], [0.004, 5.318, 7.86], [1.543, 2.667, 7.857], [-1.887, 2.492, 9.715], [0.32, 5.102, 9.715], [1.573, 3.047, 9.711], [-0.372, 3.323, 11.251], [1.528, 1.321, 11.243], [-1.154, 0.673, 11.253], [-3.07, 1.777, 13.075], [0.012, 1.773, 13.558], [-1.534, 4.443, 14.115], [0.79, 3.1, 15.8], [-3.865, 3.104, 15.818], [-1.532, 1.81, 15.806], [-1.516, 4.449, 17.448], [-3.086, 1.757, 18.043], [0.02, 1.792, 18.576], [-2.243, 3.182, 20.17], [2.397, 3.179, 20.3], [0.077, 4.481, 20.354]]}}], "notes_on_the_results": {"notes": ["the search could add or remove atoms at the chemical potentials given, as if from a reservoir, and the interface energy includes what that gained; had the two crystals been their only source, with pure elements left over, the same cells would give 2.06 J/m², or less if those elements reacted in turn"]}, "run_times": ["structure search with the learned potential PET-MAD (72 atoms): 390 s on 16 vCPUs (AMD EPYC).", "r²SCAN relaxation in our DFT code (72 atoms): 86 s on 16 vCPUs (AMD EPYC).", "r²SCAN single point in our DFT code (72 atoms): 132 s on 16 vCPUs (AMD EPYC)."]}